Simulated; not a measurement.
{"formula": "YCo3Ga2", "space_group": "P6/mmm", "property": "magnetic ground state among collinear orders", "method": {"name": "r²SCAN", "program": "dft", "known_error": "On metals of V to Ni other than oxides and halides in our tests, it told rightly whether a magnet has a net moment or is an antiferromagnet in 82 of 96, made strong magnets' net moments 14% too large on average, and gave moments to 13 of 22 that have no magnetic order. Its competing phases and elements may have used one too. Put on one zero, their energies agreed within 0.13 meV per atom in nine of ten, but about one magnetic run in fifty ended in another state."}, "notes": ["The moments are spins alone, and a site's is that within a sphere whose radius is about 0.4 of its atom's shortest bond.", "A label such as Y1 counts that element's sites, in the structure's order.", "A real form can lie above another if it is made at high pressure or temperature. DFT can also misrank two forms, as r²SCAN puts rutile above anatase, and hcp Co above bcc.", "r²SCAN puts the magnetic metals Cr, Fe and Co too low in energy beside many of their compounds, so one that has been made can seem unstable, most of all where that element is among its competing phases.", "r²SCAN can give a metal moments that are too large, or that the real one lacks, and can choose the wrong order."], "caution": "Some of these results are doubtful; see the notes after them.", "values": {"magnetic_order": "antiferromagnetic", "kind_of_order_is_decided_in_this_method": true, "net_moment_μB_per_formula_unit": 0.0, "site_moments_μB": {"Y1": [0.18, -0.18], "Co1": [1.87, -1.87], "Co2": [1.24, -1.24]}, "list_of_orders": [{"order": "the ground state's order (spins opposed in none of the Co1–Co2 pairs at 2.40 Å, none of the Co2–Co2 pairs at 2.82 Å and all of the Co1–Co1 pairs at 3.99 Å)", "energy_meV_per_magnetic_atom": -13.7}, {"order": "parallel spins", "energy_meV_per_magnetic_atom": 0}, {"order": "spins opposed in 1/3 of the Co1–Co2 pairs at 2.40 Å, 2/3 of the Co2–Co2 pairs at 2.82 Å and all of the Co1–Co1 pairs at 3.99 Å", "energy_meV_per_magnetic_atom": 32}]}, "structure": {"cell": {"a": 8.781, "c": 3.992}, "sites": [["Y", "1a", 0, 0, 0], ["Y", "2d", "1/3", "2/3", 0.5], ["Co", "3f", 0.5, 0, 0], ["Co", "6l", 0.1856, 0.3712, 0], ["Ga", "6k", 0.3073, 0, 0.5]], "relaxed_in": "r²SCAN", "starting_structure": "a measured one from the Crystallography Open Database"}, "ground_state": {"method": "r²SCAN", "program": "dft", "energy_above_hull_meV_per_atom": 76}, "notes_on_the_results": {"notes": ["By their coarse meshes of k-points, the list's energies can be several meV off.", "Another structure of this formula, one built by analogy with a form of TbCo₃Ga₂, in space group P-62m, lies 21 meV per atom below the crystal.", "Spins are parallel out to 3.89 Å, and opposed in all of the Co1–Co1 pairs at 3.99 Å and in all of the Co2–Co2 pairs at 3.99 Å. The spins form alternating (001) layers, 4.0 Å apart.", "This is the lowest state found from 40 collinear starts. The list's distances and energies, per Co, are from rougher runs with fewer k-points, on the structure relaxed from parallel spins. With the full k-points, and relaxed only where that promised a gain, this state lies 12.3 meV per Co below parallel spins. Relaxing this order promised next to no gain, so its structure is the one to which the parallel start relaxed. The list leaves out further states, from +42 up."]}}